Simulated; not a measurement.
{"formula": "SrYIn2", "space_group": "P4/mmm", "property": "plasma frequency and Fermi velocity", "method": {"name": "r²SCAN", "program": "The DFT code and BoltzTraP2 26.3.1", "known_error": "In our tests on 28 metals, its plasma frequencies missed the measured ones by 13% in the median and were mostly too high, most of all in the magnets Fe and FeSn, at 1.7 and 2.6 times the measured."}, "notes": ["BoltzTraP2 interpolated the bands from 1080 irreducible k-points. The sums over the Fermi surface are at 300 K, without spin–orbit coupling. The plasma frequency is Drude's, unscreened. All electrons are taken to have one mean free path λ, which isn't calculated. Correlations that make electrons heavier are left out."], "caution": "The crystal's structure or ground state is in some doubt; see the notes after the results.", "values": {"plasma_frequency_eV": 4.56, "rms_fermi_velocity_1e5_m_per_s": 6.49, "resistivity_times_mean_free_path_1e-16_ohm_m2": 16.5, "lowest_plasma_frequency_eV": 4.55, "highest_plasma_frequency_eV": 4.59, "resistivity_times_mean_free_path_along_best_axis_1e-16_ohm_m2": 16.1, "resistivity_times_mean_free_path_along_worst_axis_1e-16_ohm_m2": 17.5}, "structure": {"cell": {"a": 5.561, "c": 3.806}, "sites": [["Y", "1a", 0, 0, 0], ["Sr", "1c", 0.5, 0.5, 0], ["In", "2e", 0, 0.5, 0.5]], "relaxed_in": "r²SCAN", "starting_structure": "a guess, made by putting other elements into a known structure and scaling its cell"}, "ground_state": {"method": "r²SCAN", "program": "dft", "energy_above_hull_meV_per_atom": 73, "magnetic_order": "none"}, "notes_on_the_results": {"notes": ["The plasma frequency is 4.55 eV in the ab plane and 4.59 along c, with a root mean square of 4.56. On their own k-mesh, these sums have 0.56 states per eV and atom at the Fermi level.", "The resistivity times λ is 16.1 × 10⁻¹⁶ Ω m² in the ab plane and 17.5 along c, with a harmonic mean of 16.5.", "The remaining notes are on the crystal's structure and ground state.", "The crystal's relaxation moved far from the starting structure.", "Another structure of this formula, one from Alexandria in space group P4/mmm too but with its atoms arranged differently, lies 55 meV per atom below the crystal."]}, "run_times": {"this_property": ["r²SCAN single point with band energies, 6 runs (4 atoms, 350 k-points): from 7 s (bands at 70 k-points) to 13 s (bands at 320 k-points) on 4 vCPUs (AMD EPYC), summing to 61 s.", "r²SCAN single point with band energies (4 atoms, 350 k-points, bands at 1,080 k-points): 6 s on 16 vCPUs (AMD EPYC).", "BoltzTraP2, band interpolation and Boltzmann transport, 4 runs (4 atoms): from 6 s (3 bands, 70 irreducible k-points) to 15 s (4 bands, 1,080 irreducible k-points) on 4 vCPUs (AMD EPYC), summing to 43 s.", "Together these used 8.5 vCPU-minutes."]}}